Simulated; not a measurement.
{"formula": "AgSbS2", "space_group": "C2/c", "property": "point defect", "of": {"defect": "F on S's site", "site": ["S", "8f", 0.1439, 0.1522, 0.699]}, "method": {"name": "HSE06 supercell at one k-point, with the atoms held where r²SCAN left them after a search in PBEsol, and corrected for its size", "program": "VASP 6.6.1, with our DFT code for the band gap and the permittivities, and pydefect 0.10.1 for the correction", "known_error": "Twenty donors' levels were 0.13 eV from measured ones on average, but the eight deeper than 0.1 eV were 0.3 off and the worst 1.2."}, "notes": ["Only the nearest neighbours are listed, so longer bonds may be left out.", "The remaining notes are on the crystal's structure and ground state.", "r²SCAN puts Cu's and Ag's filled d levels too high, so such a compound's gap is typically 0.6 to 1.1 eV too narrow, and can close."], "caution": "Some of these results are doubtful; see the notes after them.", "structure": {"cell": {"a": 12.796, "b": 4.627, "c": 13.274, "beta": 98.65}, "sites": [["Ag", "4a", 0, 0, 0], ["Ag", "4e", 0, 0.4918, 0.25], ["Sb", "8f", 0.2451, 0.0244, 0.8722], ["S", "8f", 0.1087, 0.3075, 0.4142], ["S", "8f", 0.1439, 0.1522, 0.699]], "relaxed_in": "r²SCAN", "starting_structure": "a measured one from the Crystallography Open Database"}, "values": {"host_band_gap_eV": 2.12, "stable_charges": [1, 0, -1], "transition_levels": [{"charges": "+1/0", "above_valence_band_eV": 1.4, "below_conduction_band_eV": 0.72}, {"charges": "0/-1", "above_valence_band_eV": 1.46, "below_conduction_band_eV": 0.66}]}, "ground_state": {"method": "r²SCAN", "program": "our DFT code", "energy_above_hull_meV_per_atom": 0, "magnetic_order": "none"}, "notes_on_the_results": {"notes": ["Charges from +1 to −1 were calculated, in a supercell of 80 atoms whose images lie 12.8 Å apart. There, at one mean-value k-point, away from Γ, VASP relaxed ten defect structures with PBEsol, and then, with r²SCAN, the best at each charge that the defect held. A relaxation stops, often at its first step in the second functional, once it is predicted to gain under 4 meV more in the first or 8 meV in the second, and that gain is counted. One that runs out of steps may have up to 50 meV left. The size correction (after Kumagai and Oba) uses a static permittivity of 11 to 21 by axis. Of two sites it is on the one that is lowest at a charge of +1, by 0.23 eV in PBEsol. Its other charges were started only there, and on another site its levels may differ.", "VASP then ran HSE06 on four of the defect's structures and on the perfect cell, with the atoms held. Those are the states that were stable in r²SCAN or might become so, and the hybrid hasn't tested any other charge. The valence-band top is the perfect cell's highest level, moved by r²SCAN's step from its k-point to the true top, and the gap of 2.1 eV is HSE06's by our DFT code. These values leave out spin–orbit coupling, which narrows the ground state's gap by 0.03 eV.", "As the Fermi level rises through the gap, the defect's charge goes from +1 to 0, then −1. (+1/0) lies 1.40 eV above the valence-band top and 0.72 eV below the conduction-band bottom. (0/−1) lies 1.46 eV above the valence-band top and 0.66 eV below the conduction-band bottom.", "Counting from the valence-band top, the study from r²SCAN's energies, in the same gap, has (+1/0) at 1.35 eV; (0/−1) unsettled at 1.39 eV. That study's energy at a charge of 0 isn't plain r²SCAN's, whose self-interaction tends to spread a carrier. The trapped electron's energy is taken from its orbital, as calculated in the same structure without that carrier. Not all of that study's levels are settled.", "At a charge of +1, it has 1 Sb at 1.99 Å, where S had 2 Sb at 2.51 to 2.53 Å and 2 Ag at 2.63 to 3.07 Å (of which 2 Ag are now 3.35 to 3.50 Å away and 1 Sb is now 2.83 Å away), and lies 0.6 Å off the site. At a charge of 0, with one unpaired electron and 71% of the atoms' spin on one Sb, it has 1 Sb at 1.99 Å, where S had 2 Sb at 2.51 to 2.53 Å and 2 Ag at 2.63 to 3.07 Å (of which 2 Ag are now 3.25 to 3.47 Å away and 1 Sb is now 3.11 Å away), and lies 0.7 Å off the site. At a charge of −1, it has 1 Sb at 1.99 Å, where S had 2 Sb at 2.51 to 2.53 Å and 2 Ag at 2.63 to 3.07 Å (of which 2 Ag are now 3.16 to 3.43 Å away and 1 Sb is now 3.28 Å away), and lies 0.7 Å off the site.", "With self-interaction taken out, the study in r²SCAN traps an electron 0.77 eV from the conduction-band bottom, at a charge of 0. Methods can differ by half an eV or more on such a carrier, even on one structure.", "The charge 0 is stable by only 0.03 eV, which is within this method's error, so it may not be stable at all.", "The remaining notes are on the crystal's structure and ground state.", "Learned potentials relaxed some other structures of this formula and put them higher, and DFT didn't calculate them, so one may still be lower."]}, "run_times": {"this_property": ["Our DFT code, r²SCAN single point (16 atoms, 30 k-points): 12 s on 4 vCPUs (AMD EPYC).", "Our DFT code, HSE06 single point with band energies (16 atoms, 30 k-points, bands at 4 k-points): 2.3 min on 16 vCPUs (AMD EPYC).", "Our DFT code, r²SCAN single point with band energies (16 atoms, 60 k-points, bands at 4 k-points): 20 s on 4 vCPUs (AMD EPYC).", "Our DFT code, r²SCAN DFPT Γ-point phonons, permittivity and Born charges with their ground state (16 atoms, 40 k-points, further k-points of its own for the field's response): 3.3 min on 16 vCPUs (AMD EPYC).", "pydefect, finite-size charge corrections, 14 runs: 2 to 3 s each on 4 vCPUs, summing to 31 s.", "Its runs, timed or not, include those on the perfect crystal, and the semilocal search for the defect's structures."]}}